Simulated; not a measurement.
{"subject": "Segregation of Ag to the coincidence interface of Cu(111) with Ti-terminated TiN(111)", "series": ["Guests at the coincidence interface of Cu(111) with Ti-terminated TiN(111), in which the guest changes", "Ag at the interfaces of Cu (fcc), in which the other material or the faces that meet changes"], "method": "Plane-wave PAW r²SCAN, at a cutoff of 510 eV, with no spin–orbit coupling, zero-point energy or entropy. The periodic cell has 147 sites and one guest for every 0.66 nm² of the interface, 8.8 Å from its images. Its size is fixed, and its second interface, whose atoms are held, is 14.7 Å away across the Cu. The learned potential PET-MAD proposed forms at the interface from 19 starts. r²SCAN relaxed 6 of those forms, mostly the likeliest to be lowest. The perfect crystal, in a cell of 108 sites, was searched likewise. The starts had the guest both on sites and in holes, and an atom that it replaces goes to the perfect crystal. A guest beside a vacancy wasn't tried, and a large one may lie lower there. Nor was it tried on the sites of the TiN or inside that, where it may lie lower. Relaxations ran to 0.015 eV/Å, looser than the program's default, on 6 k-points with a Gaussian smearing of 0.25 eV. Each energy is a single point on 35 k-points, at a smearing of 0.15 eV, with a search for lower electronic states, extrapolated to no smearing. In those the program solves a few k-points and interpolates to the rest, which isn't its default, and the search's trials take a coarser mesh. The other cells' meshes are about as dense. The other methods are such single points on r²SCAN's lowest structures, scaled to their own volume of Cu: PBEsol (480 eV, lengths × 0.9964) and RPBE (480 eV, lengths × 1.0269). Neighbours are an element's atoms up to 1.25 times as far as its nearest. A Bader charge is left out where the program warned that the basins are ill-defined. A segregation energy is a form's energy less that of the guest's lowest form in the perfect crystal, so a negative one means that the interface binds it. Whether the guest would dissolve or precipitate isn't tested.", "known_errors": "In our tests on 6 cases at interfaces, twice the area moved the lowest segregation energy by 0.04 eV on average (8% of the mean size, and at most 0.11 eV), and the change in the work of separation by 0.07 eV on average (8% of the mean size, and at most 0.18 eV). Harder searches on other potentials found a form over 0.05 eV lower, in the bulk or at the interface, in none of 20 random cases, and on the faces in 4 of 20. None of those tests had a compound wire or SiO2. ", "lab_check": "Too few measurements could be compared to pass or fail our segregation energies at interfaces. Against the only one, a loosely measured enthalpy at Al's interface with Al₂O₃, r²SCAN bound the guest too weakly, by 57% of the measured size.", "clean_interface": {"method": "r²SCAN", "surface_cells_of_wire_and_partner": [4, 3], "angle_between_their_shortest_lattice_vectors_deg": 30.0, "wire_strain_percent": 0, "partner_principal_strains_percent": [-2.4, -2.4], "wire_thickness_A": 14.7, "partner_thickness_A": 9.6, "wire_atoms_in_a_full_layer": 12, "wire_atoms_added_at_the_interface": 0, "wires_outer_layers": [{"atoms": 12, "spacing_from_the_partners_first_layer_A": 2.27}], "pairs_across_the_interface": {"Cu-N": {"shortest_A": 3.52}, "Cu-Ti": {"shortest_A": 2.5, "within_3.5_A": {"pairs_per_nm2": 54.2, "mean_A": 2.87}}}, "work_of_separation_J_m2": 3.65, "work_of_parting_one_layer_within_the_wire_J_m2": 3.0, "found_by": "learned potentials' searches over translations and the number of the wire's atoms, with the lowest forms relaxed in r²SCAN. The orientation and termination were chosen, and the interface was kept sharp."}, "in_the_perfect_crystal": [{"form": "in place of Cu", "r²SCAN": {"site_without_the_guest": {"neighbours": "12 Cu at a mean 2.53 Å", "Voronoi_volume_A3": 11.4}, "guest_to_neighbours_A": {"Cu": [2.59, 2.59, 2.59, 2.59, 2.59, 2.59, 2.59, 2.59, 2.59, 2.59, 2.59, 2.59]}, "guest_Voronoi_volume_A3": 12.3, "largest_move_of_the_host_A": 0.06, "guest_Bader_charge_e": -0.17, "guest_Hirshfeld_moment_muB": 0.0}, "PBEsol": {"guest_Hirshfeld_moment_muB": 0.0}, "RPBE": {"guest_Hirshfeld_moment_muB": 0.0}}], "at_the_interface": [{"form": "in place of Cu, 3.2 Å from the plane", "such_places_per_nm2": 13.55, "r²SCAN": {"site_without_the_guest": {"neighbours": "12 Cu at a mean 2.54 Å", "Voronoi_volume_A3": 11.5}, "guest_to_neighbours_A": {"Cu": [2.55, 2.56, 2.57, 2.58, 2.59, 2.59, 2.6, 2.61, 2.61, 2.62, 2.65, 2.66]}, "guest_Voronoi_volume_A3": 12.4, "largest_move_of_the_host_A": 0.12, "guest_Bader_charge_e": -0.18, "guest_Hirshfeld_moment_muB": 0.0, "segregation_energy_eV": -0.03}, "PBEsol": {"guest_Hirshfeld_moment_muB": 0.0}, "RPBE": {"guest_Hirshfeld_moment_muB": 0.0}}, {"form": "in place of Cu, 1.2 Å from the plane (the roomiest site)", "such_places_per_nm2": 13.55, "r²SCAN": {"site_without_the_guest": {"neighbours": "9 Cu at a mean 2.54 Å and 2 Ti at a mean 2.81 Å", "Voronoi_volume_A3": 12.5}, "guest_to_neighbours_A": {"Cu": [2.48, 2.57, 2.59, 2.61, 2.61, 2.61, 2.62, 2.66, 2.7], "Ti": [2.57, 3.11, 3.11]}, "guest_Voronoi_volume_A3": 13.4, "largest_move_of_the_host_A": 0.12, "guest_Hirshfeld_moment_muB": 0.0, "segregation_energy_eV": -0.03}}, {"form": "in place of Cu, 3.2 Å from the plane (the tightest site)", "such_places_per_nm2": 4.52, "r²SCAN": {"site_without_the_guest": {"neighbours": "12 Cu at a mean 2.53 Å", "Voronoi_volume_A3": 11.4}, "guest_to_neighbours_A": {"Cu": [2.56, 2.56, 2.56, 2.6, 2.6, 2.6, 2.6, 2.6, 2.61, 2.61, 2.61, 2.61]}, "guest_Voronoi_volume_A3": 12.3, "largest_move_of_the_host_A": 0.09, "guest_Bader_charge_e": -0.19, "guest_Hirshfeld_moment_muB": 0.0, "segregation_energy_eV": 0.0}}, {"form": "in place of Cu, 1.1 Å from the plane", "such_places_per_nm2": 4.52, "r²SCAN": {"site_without_the_guest": {"neighbours": "9 Cu at a mean 2.55 Å and 3 Ti at a mean 2.75 Å", "Voronoi_volume_A3": 12.3}, "guest_to_neighbours_A": {"Cu": [2.5, 2.5, 2.5, 2.65, 2.65, 2.65, 2.68, 2.68, 2.68], "Ti": [2.8, 2.82, 2.82]}, "guest_Voronoi_volume_A3": 13.2, "largest_move_of_the_host_A": 0.13, "guest_Bader_charge_e": -0.62, "guest_Hirshfeld_moment_muB": 0.0, "segregation_energy_eV": 0.06}}, {"form": "near a site of Cu, whose atom it has pushed into a hole, 1.1 Å from the plane", "such_places_per_nm2": 13.55, "r²SCAN": {"site_without_the_guest": {"neighbours": "9 Cu at a mean 2.54 Å and 2 Ti at a mean 2.81 Å", "Voronoi_volume_A3": 12.5}, "guest_off_that_site_A": 0.88, "guest_to_neighbours_A": {"Cu": [2.42, 2.43, 2.46, 2.47, 2.47, 2.55, 2.71, 2.8], "Ti": [2.69, 2.79, 3.36]}, "guest_Voronoi_volume_A3": 12.9, "largest_move_of_the_host_but_for_the_pushed_atom_A": 0.95, "guest_Bader_charge_e": -0.49, "guest_Hirshfeld_moment_muB": 0.0, "segregation_energy_eV": 1.33}}, {"form": "interstitial, 1.1 Å from the plane", "such_places_per_nm2": 4.52, "r²SCAN": {"nearest_site_of_the_clean_cell_A": 1.46, "guest_to_neighbours_A": {"Cu": [2.44, 2.44, 2.44, 2.44, 2.58, 2.59, 2.59], "Ti": [2.82, 2.82, 2.82]}, "guest_Voronoi_volume_A3": 13.2, "largest_move_of_the_host_A": 1.02, "guest_Bader_charge_e": -0.52, "guest_Hirshfeld_moment_muB": 0.0, "segregation_energy_eV": 1.35}}], "lowest_form": {"segregation_energy_eV": {"r²SCAN": -0.03, "PBEsol": -0.04, "RPBE": -0.1}, "agreement": "In RPBE the interface binds the guest. In r²SCAN and PBEsol the value is within 0.05 eV of zero. They span 0.07 eV, or 70% of the largest."}, "cohesion": {"method": "The cell is parted between its two materials by 13 Å of vacuum, with a dipole correction, and relaxed. The change in the work of separation is the guest's energy on the faces less that in its lowest form at the interface (Rice and Wang's measure), so a positive one strengthens it and a negative one embrittles it. This is ideal brittle parting, with no plasticity, and it matters only as far as the guest gathers there. r²SCAN relaxed 4 of the potential's forms on the faces. The two materials stay joined at the cell's second interface.", "lab_check": "This sort missed its lab check, of the sign of a guest's effect on adhesion. With the guest in the lowest form that counted on either face, r²SCAN (in some cases r²SCAN+rVV10) had the right sign in 12 of 13 cases where it lowers a measured adhesion, and in 6 of 11 where it raises one (3 of 11 before we found values on oxides' faces unsound, and stopped counting them). With the guest kept on the wire's face those were 9 of 13 and 9 of 11. Most of the measurements are loose, and a bare face can be far more reactive than a real one.", "doubts": ["Some of these results are doubtful; see the notes after them."], "with_the_guest_on_the_face_of_the_wire": {"form": "in place of Cu, 0.3 Å beyond the outermost plane of the face of Cu", "r²SCAN": {"site_without_the_guest": {"neighbours": "9 Cu at a mean 2.52 Å"}, "guest_off_that_site_A": 0.33, "guest_to_neighbours_A": {"Cu": [2.6, 2.6, 2.6, 2.6, 2.6, 2.6, 2.75, 2.75, 2.75]}, "largest_move_of_the_host_A": 0.07, "guest_Bader_charge_e": -0.13, "guest_Hirshfeld_moment_muB": 0.0, "change_in_work_function_eV": -0.02, "segregation_energy_eV": -0.58}, "PBEsol": {"guest_Hirshfeld_moment_muB": 0.0}, "RPBE": {"guest_Hirshfeld_moment_muB": 0.0}, "change_in_work_of_separation_eV_per_guest": {"r²SCAN": -0.55, "PBEsol": -0.5, "RPBE": -0.41}, "at_this_coverage": {"r²SCAN": {"J_m2": -0.13, "percent_of_the_clean_work": -3.6}}, "agreement": "The methods agree on the sign. In r²SCAN, PBEsol and RPBE it lowers the work of this parting, which isn't the easiest. They span 0.14 eV, or 25% of the largest."}, "with_the_guest_on_the_face_of_the_other_material": {"form": "added, 2.1 Å beyond the outermost plane of the face of TiN", "r²SCAN": {"guest_to_neighbours_A": {"Ti": [2.75, 2.75, 2.75], "N": [3.32]}, "largest_move_of_the_host_A": 0.02, "guest_Bader_charge_e": -0.58, "guest_Hirshfeld_moment_muB": 0.06, "change_in_work_function_eV": -0.53, "segregation_energy_eV": -0.67}, "PBEsol": {"guest_Hirshfeld_moment_muB": 0.09}, "RPBE": {"guest_Hirshfeld_moment_muB": 0.08}, "change_in_work_of_separation_eV_per_guest": {"r²SCAN": -0.64, "PBEsol": -0.58, "RPBE": -0.82}, "at_this_coverage": {"r²SCAN": {"J_m2": -0.15, "percent_of_the_clean_work": -4.2}}, "agreement": "The methods agree on the sign. In r²SCAN, PBEsol and RPBE it lowers the work of separation of the interface. They span 0.24 eV, or 29% of the largest."}, "notes_on_the_results": {"doubts": ["In r²SCAN, PBEsol and RPBE, on the faces, the cell without the guest is magnetic, and the guest can change its moments.", "The clean Cu parts more easily within itself, so this isn't where the joint would break, and its own atoms may also gain by staying on the other face."]}}, "structure": {"about": "The lowest form at the interface, relaxed in r²SCAN, in Å, from the guest outwards. The interface is normal to z.", "cell": [[7.585, 4.379, 0.0], [-7.585, 4.379, 0.0], [0.0, 0.0, 24.258]], "atoms": "Ag 0.00 0.00 0.00; Cu -0.08 1.40 2.13; Cu 1.29 -2.21 -0.02; Cu -1.34 -2.20 -0.02; Cu -2.58 0.06 -0.03; Cu -0.01 -1.46 -2.14; Cu 2.59 0.05 -0.01; Cu 1.25 2.28 -0.02; Cu 1.28 0.79 -2.13; Cu -1.30 2.26 -0.02; Cu -1.30 0.79 -2.13; Cu -1.30 -0.70 2.20; Cu 1.44 -0.74 2.11; Cu -0.06 -2.76 2.04; Cu 2.51 -1.41 -2.09; Cu 2.45 1.59 2.04; Cu -2.54 -1.41 -2.09; Cu -0.02 2.96 -2.09; Cu -2.59 1.59 2.04; Cu -3.69 -0.72 2.06; Cu 0.01 -4.33 -0.02; Cu 3.76 -2.14 -0.02; Cu 1.25 -3.62 -2.10; Cu -1.28 -3.62 -2.09; Cu -3.81 -2.15 -0.03; Cu -1.15 3.69 2.06; Cu 1.25 -0.68 -4.16; Cu 3.79 0.78 -2.09; Cu -1.28 -0.68 -4.17; Cu -3.82 0.78 -2.09; Ti 0.37 -0.65 4.36; Cu -0.01 1.51 -4.16; Cu 3.82 -0.70 2.15; Ti -2.10 0.78 4.35; Ti 0.42 2.30 4.37; Cu 5.05 0.01 -0.02; Cu -5.06 0.01 -0.02; Cu -0.02 -2.88 -4.17; Cu 2.52 1.51 -4.16; Cu -2.55 1.51 -4.16; Ti -2.11 -2.09 4.35; Ti 2.95 0.77 4.34; Cu 4.98 1.39 2.07; N -0.43 0.82 5.51; Cu 5.03 -1.42 -2.09; Cu 2.51 -2.87 -4.15; Cu -2.54 -2.87 -4.15; Cu 3.77 -0.68 -4.15; Ti 2.95 -2.09 4.35; Cu -5.06 -1.42 -2.09; Ti 0.43 -3.60 4.34; Cu -3.81 -0.68 -4.15; Cu -5.11 1.37 2.07; N -0.43 -2.12 5.51; N 2.08 -0.65 5.51; Cu -0.02 0.06 -6.22; N -2.98 -0.66 5.51; N 2.10 2.25 5.51; Ti -4.68 -0.65 4.35; N -2.96 2.26 5.51; N -0.45 3.73 5.51; Cu -1.28 -2.13 -6.22; Cu 1.25 -2.14 -6.22; Cu 2.51 0.05 -6.21; Cu -2.55 0.05 -6.22; Cu -6.33 -0.69 2.15; Cu 1.25 2.25 -6.22; Cu -1.28 2.24 -6.22; Ti -1.28 -0.65 6.73; Ti 1.25 0.81 6.73; Ti 5.43 -0.66 4.35; Ti 1.25 -2.11 6.72; Ti -1.28 2.27 6.73; N 4.62 0.81 5.51; Cu -0.02 -4.33 -6.21; Cu 3.78 -2.13 -6.21; Cu 6.30 -0.69 -4.15; Cu -3.81 -2.13 -6.22; Cu -6.33 -0.69 -4.15; Ti -1.28 -3.57 6.72; Ti 3.78 -0.65 6.73; Ti -3.81 0.81 6.72; N -5.49 0.81 5.51; Cu 5.04 0.06 -6.21; Ti -3.81 -2.11 6.73; Cu -5.08 0.06 -6.21; N 0.40 -0.66 8.00; N -2.13 0.80 8.00; N 0.40 2.27 8.00; Cu -0.01 -1.36 -8.27; Cu 1.25 0.79 -8.27; Cu -1.31 0.79 -8.27; N -2.12 -2.11 8.00; N 2.93 0.80 8.00; Cu -2.52 -1.42 -8.27; N 0.40 -3.57 8.00; Cu 2.53 -1.42 -8.27; N 2.93 -2.12 8.00; Cu 0.00 2.96 -8.28; Cu 1.22 -3.59 -8.27; Cu -1.28 -3.59 -8.27; Cu 3.75 0.79 -8.27; Cu -3.81 0.80 -8.27; Ti -6.34 -0.65 6.73; N -4.65 -0.66 8.00; Ti -0.44 0.81 9.27; Ti -0.44 -2.12 9.27; Ti 2.08 -0.66 9.27; N 5.46 -0.65 8.00; Ti -2.97 -0.66 9.27; Ti 2.09 2.26 9.27; Cu 5.05 -1.36 -8.27; Cu -5.06 -1.36 -8.27; Ti -2.97 2.26 9.27; Ti -0.44 3.72 9.27; Ti 4.62 0.81 9.27; Cu -0.08 1.41 -10.34; Cu 1.38 -0.65 -10.34; Cu -1.28 -0.66 -10.41; N -1.28 -0.66 10.46; N 1.25 0.80 10.50; Cu -0.09 -2.73 -10.34; Cu 2.44 1.65 -10.34; N 1.25 -2.12 10.50; Cu -2.62 1.65 -10.34; Ti -5.49 0.81 9.27; N -1.28 2.26 10.50; Cu -3.68 -0.65 -10.34; Cu 2.44 -2.96 -10.34; Cu 3.77 -0.66 -10.41; N 3.77 -0.66 10.46; N -1.28 -3.58 10.50; N -3.81 0.80 10.50; N -3.81 -2.12 10.50; Cu 4.97 1.41 -10.34; Ti 0.37 -0.66 11.64; Ti -2.11 0.78 11.64; Ti 0.42 2.29 11.64; Ti -2.11 -2.09 11.64; Ti 2.95 0.78 11.64; Ti 2.95 -2.09 11.64; Cu 6.44 -0.65 -10.34; Ti 0.42 -3.60 11.64; Cu -6.34 -0.66 -10.41; N -6.34 -0.66 10.46; Ti -4.68 -0.66 11.64; Ti 5.43 -0.66 11.64"}, "run_times": ["relaxations with the learned potential PET-MAD, which propose the guest's sites, 3 runs (108 to 147 atoms): 112 to 340 s each on 16 vCPUs (AMD EPYC, Intel Xeon).", "r²SCAN relaxation, 14 runs (108 to 148 atoms): 95 to 1,286 s each on 8 vCPUs (AMD EPYC, Intel Xeon).", "r²SCAN single point, with a search for lower electronic states, in the DFT code, 8 runs (108 to 148 atoms): 36 to 218 s each on one H200.", "r²SCAN single point, with a search for lower electronic states, in the DFT code, 4 runs (108 to 147 atoms): 894 to 1,411 s each on 16 vCPUs (AMD EPYC).", "PBEsol stresses of the perfect crystal, for its lattice, in the DFT code (1 atoms): 4 s on 16 vCPUs (AMD EPYC).", "PBEsol single point, with a search for lower electronic states, in the DFT code (108 atoms): 367 s on 16 vCPUs (AMD EPYC).", "PBEsol single point, with a search for lower electronic states, in the DFT code, 6 runs (108 to 147 atoms): 22 to 71 s each on one H200.", "RPBE stresses of the perfect crystal, for its lattice, in the DFT code (1 atoms): 5 s on 16 vCPUs (AMD EPYC).", "RPBE single point, with a search for lower electronic states, in the DFT code (108 atoms): 416 s on 16 vCPUs (AMD EPYC).", "RPBE single point, with a search for lower electronic states, in the DFT code (108 atoms): 30 s on one H100.", "RPBE single point, with a search for lower electronic states, in the DFT code, 5 runs (147 atoms): 28 to 76 s each on one H200.", "r²SCAN relaxation (147 atoms): 54 s on one H100.", "r²SCAN relaxation, in which at least one calculation stopped for want of memory, 3 runs: 460 to 1,350 s each on 16 vCPUs (AMD EPYC, Intel Xeon).", "r²SCAN relaxation, 3 runs (147 to 148 atoms): 605 to 1,345 s each on 32 vCPUs (Intel Xeon).", "r²SCAN relaxation, 2 runs (147 atoms): 27 to 31 s each on one H200.", "r²SCAN single point, with a search for lower electronic states, in the DFT code, 2 runs (148 atoms): 4,185 to 4,283 s each on 32 vCPUs (AMD EPYC 9755, Intel Xeon).", "PBEsol single point, with a search for lower electronic states, in the DFT code (148 atoms): 1,384 s on 32 vCPUs (Intel Xeon).", "RPBE single point, with a search for lower electronic states, in the DFT code (148 atoms): 1,511 s on 32 vCPUs (Intel Xeon)."]}